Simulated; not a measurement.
{"formula": "V4MoMn3", "space_group": "P4/mmm", "property": "relaxed structure and formation energy", "method": {"name": "r²SCAN", "program": "dft", "known_error": "On magnetic metals in our tests, it missed measured formation enthalpies by 0.08 eV per atom and volumes by 2% on average. Its competing phases and elements may have used any of our builds. Put on one zero, their energies agreed within 0.13 meV per atom in nine of ten, but about one magnetic run in fifty ended in another state."}, "notes": ["A learned potential took the relaxation's first steps, and DFT finished it. No distortion of lower symmetry was looked for, except any that an order of spins or orbitals brings, so the crystal may be unstable against one.", "The hull is built from a list of measured and predicted phases of these elements, in the same method. Most of those were relaxed by a learned potential and then loosely by DFT, which in a few left the potential's cell as it was.", "In our tests the cohesive energies of 22 transition metals missed by 0.4 eV per atom on average, and a compound carries its elements' errors in proportion.", "The states at the Fermi level are averaged over about 0.1 eV.", "A label such as V1 counts that element's sites, in the structure's order.", "The formation energy is relative to bcc V, bcc Mo and antiferromagnetic δ-Mn (lower in r²SCAN than its usual form).", "Our list of phases has no other structure of this formula, so none was compared.", "r²SCAN can give a metal moments that are too large, or that the real one lacks, and can choose the wrong order.", "r²SCAN's large moments on V made several metals' volumes over 5% too large in our tests."], "structure": {"cell": {"a": 3.01, "c": 11.96}, "sites": [["V", "2g", 0, 0, 0.1271], ["V", "2g", 0, 0, 0.3758], ["Mo", "1c", 0.5, 0.5, 0], ["Mn", "1d", 0.5, 0.5, 0.5], ["Mn", "2h", 0.5, 0.5, 0.2549]], "relaxed_in": "r²SCAN", "before_relaxation": {"source": "a calculated one from the Alexandria database", "space_group": "P4/mmm", "cell": {"a": 2.923, "c": 11.795}, "sites": [["V", "2g", 0, 0, 0.1364], ["V", "2g", 0, 0, 0.3791], ["Mo", "1c", 0.5, 0.5, 0], ["Mn", "1d", 0.5, 0.5, 0.5], ["Mn", "2h", 0.5, 0.5, 0.2576]]}}, "values": {"formation_energy_eV_per_atom": -0.181, "energy_above_hull_meV_per_atom": 19, "cohesive_energy_eV_per_atom": 4.43, "band_gap_eV": 0.0, "states_at_fermi_level_per_eV_per_atom": 0.4, "unenhanced_sommerfeld_coefficient_mJ_per_K2_per_mol_of_atoms": 0.94, "density_g_per_cm3": 7.12, "volume_Å3_per_atom": 13.55, "magnetic_order": "antiferromagnetic", "kind_of_order_is_decided_in_this_method": true, "net_moment_μB_per_formula_unit": 0.0, "dimensions_of_bonding": 3, "is_polar": false, "nearest_neighbours_Å": {"V–Mn": 2.57, "V–Mo": 2.62}, "neighbours": {"V1": "4 Mo at 2.62 Å, 4 Mn at 2.62 Å and 6 V (1 at 2.97, 4 at 3.01 and 1 at 3.04 Å)", "V2": "8 Mn (4 at 2.57 and 4 at 2.60 Å) and 6 V (2 at 2.97 and 4 at 3.01 Å)", "Mo": "8 V at 2.62 Å, 4 Mo at 3.01 Å and 2 Mn at 3.05 Å", "Mn1": "8 V at 2.60 Å and 6 Mn (2 at 2.93 and 4 at 3.01 Å)", "Mn2": "8 V (4 at 2.57 and 4 at 2.62 Å), 5 Mn (1 at 2.93 and 4 at 3.01 Å) and 1 Mo at 3.05 Å"}, "lowest_mixture_of_other_formulas": [{"formula": "VMn", "space_group": "Pm-3m", "share_of_atoms": 0.75, "formation_energy_eV_per_atom": -0.224, "structure_is_from": "the Materials Project"}, {"formula": "VMo", "space_group": "Pm-3m", "share_of_atoms": 0.25, "formation_energy_eV_per_atom": -0.13, "structure_is_from": "OQMD"}], "energy_above_that_mixture_meV_per_atom": 19}, "run_times": {"relaxation_and_ground_state": ["The learned potential PET-OMat, first guess at the structure, which DFT may not use (8 atoms): 16 s on 4 vCPUs (AMD EPYC).", "r²SCAN single point, 4 runs (8 atoms, spin-polarised): from 31 s (98 k-points) to 4.9 min (288 k-points, light settings) on 4 vCPUs, summing to 8.1 min.", "r²SCAN single point, 4 runs (16 atoms, 144 k-points, spin-polarised, light settings): 4.9 to 5.8 min each on 16 vCPUs (AMD EPYC), summing to 21 min.", "r²SCAN relaxation, 3 runs (spin-polarised): from 15 s (8 atoms, 392 k-points, 7 steps) to 26 s (8 atoms, 324 k-points, 7 steps) on 16 vCPUs (AMD EPYC), summing to 63 s.", "r²SCAN relaxation (8 atoms, 324 k-points, 7 steps): 23 s on 4 vCPUs (AMD EPYC).", "r²SCAN single point, 47 runs: from 6 s (8 atoms, 288 k-points, light settings) to 77 s (16 atoms, 144 k-points, spin-polarised, light settings) on 4 vCPUs, summing to 20 min.", "r²SCAN single point, 6 runs (16 atoms, spin-polarised): from 9 s (144 k-points, light settings) to 35 s (512 k-points) on 16 vCPUs (AMD EPYC), summing to 1.8 min.", "r²SCAN single point with band energies (16 atoms, 512 k-points, bands at 126 k-points, spin-polarised): 40 s on 16 vCPUs (AMD EPYC).", "Together these used 8.5 vCPU-hours."]}}